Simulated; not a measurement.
{"series": "Dopants on 6.25% of the P sites of AlP (1.5×10²¹ cm⁻³)", "what_changes": "the dopant", "about": "These values are gathered from the members' own records, and the series may have further members that aren't given here. A pair of members is compared in the methods that have both. The methods disagree on it if two put it in opposite orders, each by more than any stated margin, and it's otherwise too close to tell if one is within that margin. Signs are counted likewise. A percentage is null where the mean size is within the margin. Agreement between methods doesn't show that they're right.", "quantities": [{"quantity": "free electrons for each dopant, with holes negative", "methods_and_checks": ["Plane-wave PAW calculations in VASP 6.6.1 (our patched build) of ordered supercells with the undoped lattice, on r²SCAN's structures (with rVV10 in a layered host), with no spin–orbit coupling. Our own script unfolds their bands onto the host's."], "agreement": {"margin": 0.15, "all methods": {"on_each_pair's_order": {"agree": 7, "disagree": 0, "too_close_to_tell": 3}}, "r²SCAN against HSE06": {"on_each_pair's_order": {"agree": 7, "disagree": 0, "too_close_to_tell": 3}, "mean_difference": 0.0, "mean_absolute_difference_as_percent_of_the_mean_size": 0.0}, "TASK against HSE06": {"on_each_pair's_order": {"agree": 7, "disagree": 0, "too_close_to_tell": 3}, "mean_difference": 0.0, "mean_absolute_difference_as_percent_of_the_mean_size": 0.0}, "LAK against HSE06": {"on_each_pair's_order": {"agree": 7, "disagree": 0, "too_close_to_tell": 3}, "mean_difference": 0.0, "mean_absolute_difference_as_percent_of_the_mean_size": 0.0}}}, {"quantity": "the change in the gap between the host's band edges, at the undoped lattice, in eV", "methods_and_checks": ["Plane-wave PAW calculations in VASP 6.6.1 (our patched build) of ordered supercells with the undoped lattice, on r²SCAN's structures (with rVV10 in a layered host), with no spin–orbit coupling. Our own script unfolds their bands onto the host's. None of these functionals has the carriers' dynamical screening, which narrows a real doped crystal's gap, and only the hybrid has part of their exchange. The gap's narrowing by carriers missed our check: for Si in β-Ga₂O₃ and Zn in GaAs, HSE06 gave only about 12% of that inferred from measurements, and the meta-GGAs about 5%. For 11 isovalent dopants in tetrahedral hosts and In₂O₃, HSE06's change of gap, with the lattice free, always had the measured sign, and a median error of 0.02 eV, or 18% (15 to 34% in the meta-GGAs). It missed our check on the differences between one host's dopants. The array's shape matters. For 147 dopants in two shapes of cell, scaled to one concentration, r²SCAN's change of gap differed by a median of 0.012 eV (28% of it), and for one in ten by over 0.04 eV, or more than its own size. The edges are the host's own, at Γ and at X, and each is the mean of any states that the dopant splits, at one k-point of the cell. Its own states, a split-off one or another valley may lie further into the gap."], "agreement": {"margin": 0.01, "all methods": {"on_each_pair's_order": {"agree": 8, "disagree": 0, "too_close_to_tell": 2}}, "r²SCAN against HSE06": {"on_each_pair's_order": {"agree": 8, "disagree": 0, "too_close_to_tell": 2}, "mean_difference": 0.033, "mean_absolute_difference_as_percent_of_the_mean_size": 74.1}, "TASK against HSE06": {"on_each_pair's_order": {"agree": 9, "disagree": 0, "too_close_to_tell": 1}, "mean_difference": 0.0004, "mean_absolute_difference_as_percent_of_the_mean_size": 22.7}, "LAK against HSE06": {"on_each_pair's_order": {"agree": 9, "disagree": 0, "too_close_to_tell": 1}, "mean_difference": 0.0262, "mean_absolute_difference_as_percent_of_the_mean_size": 77.3}}}, {"quantity": "the change in the gap once the lattice is free, in eV", "methods_and_checks": ["Plane-wave PAW calculations in VASP 6.6.1 (our patched build) of ordered supercells with the undoped lattice, on r²SCAN's structures (with rVV10 in a layered host), with no spin–orbit coupling. Our own script unfolds their bands onto the host's. None of these functionals has the carriers' dynamical screening, which narrows a real doped crystal's gap, and only the hybrid has part of their exchange. The gap's narrowing by carriers missed our check: for Si in β-Ga₂O₃ and Zn in GaAs, HSE06 gave only about 12% of that inferred from measurements, and the meta-GGAs about 5%. For 11 isovalent dopants in tetrahedral hosts and In₂O₃, HSE06's change of gap, with the lattice free, always had the measured sign, and a median error of 0.02 eV, or 18% (15 to 34% in the meta-GGAs). It missed our check on the differences between one host's dopants. The array's shape matters. For 147 dopants in two shapes of cell, scaled to one concentration, r²SCAN's change of gap differed by a median of 0.012 eV (28% of it), and for one in ten by over 0.04 eV, or more than its own size. The edges are the host's own, at Γ and at X, and each is the mean of any states that the dopant splits, at one k-point of the cell. Its own states, a split-off one or another valley may lie further into the gap. To that is added the undoped host's change of gap, in r²SCAN, under the strain that would free the doped cell."], "agreement": {"margin": 0.01, "all methods": {"on_each_pair's_order": {"agree": 7, "disagree": 2, "too_close_to_tell": 1}}, "r²SCAN against HSE06": {"on_each_pair's_order": {"agree": 8, "disagree": 0, "too_close_to_tell": 2}, "mean_difference": 0.0334, "mean_absolute_difference_as_percent_of_the_mean_size": 80.1}, "TASK against HSE06": {"on_each_pair's_order": {"agree": 9, "disagree": 0, "too_close_to_tell": 1}, "mean_difference": 0.0006, "mean_absolute_difference_as_percent_of_the_mean_size": 24.2}, "LAK against HSE06": {"on_each_pair's_order": {"agree": 7, "disagree": 2, "too_close_to_tell": 1}, "mean_difference": 0.0264, "mean_absolute_difference_as_percent_of_the_mean_size": 83.9}}}, {"quantity": "the lattice's mean linear strain over the dopants' density, in Å³", "methods_and_checks": ["r²SCAN in VASP 6.6.1 (our patched build): the stress of an ordered supercell, relaxed at the undoped lattice, over the host's stiffness. Against measured lattices, for 17 dopants in Si, Ge, diamond, GaAs, GaSb and two oxides, the median error in the strain over the dopants' density was 0.25 Å³, or 9%, with every sign right, which passed our check. In those oxides, Nb's in SrTiO₃ was 1% too large, and Sn's in In₂O₃ 37% too small. It has no layered host."]}, {"quantity": "the Fermi level's depth into the conduction band, in eV", "methods_and_checks": ["Plane-wave PAW calculations in VASP 6.6.1 (our patched build) of ordered supercells with the undoped lattice, on r²SCAN's structures (with rVV10 in a layered host), with no spin–orbit coupling. Our own script unfolds their bands onto the host's. The rise of the absorption edge, or of the Fermi level over the valence edge, missed our check: for 10 donors in oxides and GaN, HSE06's was always above the measured one, by a median of 0.24 eV, or 82%, and the meta-GGAs' by 0.23 to 0.29 eV. It had the right order in 39 of the 41 pairs of one lab's samples that differ by over 0.05 eV. Between two shapes of cell, for 120 donors and acceptors in r²SCAN, the dopant's effect on the Fermi level differed by a median of 0.006 eV (2% of its depth), and for one in ten by over 0.04 eV (9%). Its effect on the mass differed by under 4% of the mass for nine in ten."], "agreement": {"margin": 0.03, "all methods": {"on_each_pair's_order": {"agree": 0, "disagree": 0, "too_close_to_tell": 3}}, "r²SCAN against HSE06": {"on_each_pair's_order": {"agree": 1, "disagree": 0, "too_close_to_tell": 2}, "mean_difference": -0.0193, "mean_absolute_difference_as_percent_of_the_mean_size": 3.8}, "TASK against HSE06": {"on_each_pair's_order": {"agree": 1, "disagree": 0, "too_close_to_tell": 2}, "mean_difference": 0.0107, "mean_absolute_difference_as_percent_of_the_mean_size": 2.1}, "LAK against HSE06": {"on_each_pair's_order": {"agree": 0, "disagree": 0, "too_close_to_tell": 3}, "mean_difference": -0.0607, "mean_absolute_difference_as_percent_of_the_mean_size": 11.9}}}, {"quantity": "the electrons' optical mass, in free electron masses", "methods_and_checks": ["Plane-wave PAW calculations in VASP 6.6.1 (our patched build) of ordered supercells with the undoped lattice, on r²SCAN's structures (with rVV10 in a layered host), with no spin–orbit coupling. Our own script unfolds their bands onto the host's. The masses missed our check against measured plasma energies: for 10 pairs of host and dopant, HSE06's median error was 32%, and the meta-GGAs' 19 to 34%. In HSE06, Mo in In₂O₃ got no mass, and counts as a miss. P in Ge was within 1%, Sn in In₂O₃ about 10% too light, C in GaAs 45% too heavy, and Nb in SrTiO₃ 65% too light. Two labs' masses for Al in ZnO themselves differ by a factor of 1.8. Between two shapes of cell, for 120 donors and acceptors in r²SCAN, the dopant's effect on the Fermi level differed by a median of 0.006 eV (2% of its depth), and for one in ten by over 0.04 eV (9%). Its effect on the mass differed by under 4% of the mass for nine in ten."], "agreement": {"margin": 0.03, "all methods": {"on_each_pair's_order": {"agree": 0, "disagree": 0, "too_close_to_tell": 3}}, "r²SCAN against HSE06": {"on_each_pair's_order": {"agree": 0, "disagree": 0, "too_close_to_tell": 3}, "mean_difference": 0.023, "mean_absolute_difference_as_percent_of_the_mean_size": 5.4}, "TASK against HSE06": {"on_each_pair's_order": {"agree": 0, "disagree": 0, "too_close_to_tell": 3}, "mean_difference": -0.00767, "mean_absolute_difference_as_percent_of_the_mean_size": 1.8}, "LAK against HSE06": {"on_each_pair's_order": {"agree": 0, "disagree": 0, "too_close_to_tell": 3}, "mean_difference": 0.0467, "mean_absolute_difference_as_percent_of_the_mean_size": 11.0}}}, {"quantity": "the electrons' optical mass over that of the undoped host's rigid bands with as many, less one, in %", "methods_and_checks": ["Plane-wave PAW calculations in VASP 6.6.1 (our patched build) of ordered supercells with the undoped lattice, on r²SCAN's structures (with rVV10 in a layered host), with no spin–orbit coupling. Our own script unfolds their bands onto the host's. Between two shapes of cell, for 120 donors and acceptors in r²SCAN, the dopant's effect on the Fermi level differed by a median of 0.006 eV (2% of its depth), and for one in ten by over 0.04 eV (9%). Its effect on the mass differed by under 4% of the mass for nine in ten."], "agreement": {"margin": 8.0, "all methods": {"on_each_pair's_order": {"agree": 0, "disagree": 0, "too_close_to_tell": 3}}, "r²SCAN against HSE06": {"on_each_pair's_order": {"agree": 0, "disagree": 0, "too_close_to_tell": 3}, "mean_difference": 2.0, "mean_absolute_difference_as_percent_of_the_mean_size": null}, "TASK against HSE06": {"on_each_pair's_order": {"agree": 0, "disagree": 0, "too_close_to_tell": 3}, "mean_difference": -0.667, "mean_absolute_difference_as_percent_of_the_mean_size": null}, "LAK against HSE06": {"on_each_pair's_order": {"agree": 0, "disagree": 0, "too_close_to_tell": 3}, "mean_difference": 1.33, "mean_absolute_difference_as_percent_of_the_mean_size": null}}}, {"quantity": "the scattering potential for electrons, in eV Å³", "methods_and_checks": ["Plane-wave PAW calculations in VASP 6.6.1 (our patched build) of ordered supercells with the undoped lattice, on r²SCAN's structures (with rVV10 in a layered host), with no spin–orbit coupling. Our own script unfolds their bands onto the host's. The array folds host states near the conduction edge onto each other, and the dopant's self-consistent potential mixes them. The scattering potential is the root-mean-square matrix element between those that first become nearly level, about 0.00 eV from the edge and 1.15 Å⁻¹ apart, times the cell's volume. Where a second band is nearly level at the same wavevector, the mean includes the element with it too, which may be zero by symmetry. In the Born approximation the rate of scattering between them goes as its square. It isn't a mobility, and says nothing of scattering between other states. It's left out where the dopant mixes them strongly with further levels. It hasn't been checked against measurements."], "agreement": {"margin": 10.0, "all methods": {"on_each_pair's_order": {"agree": 3, "disagree": 0}}, "r²SCAN against HSE06": {"on_each_pair's_order": {"agree": 3, "disagree": 0}, "mean_difference": -9.0, "mean_absolute_difference_as_percent_of_the_mean_size": 12.1}, "TASK against HSE06": {"on_each_pair's_order": {"agree": 3, "disagree": 0}, "mean_difference": 5.33, "mean_absolute_difference_as_percent_of_the_mean_size": 7.1}, "LAK against HSE06": {"on_each_pair's_order": {"agree": 3, "disagree": 0}, "mean_difference": -7.67, "mean_absolute_difference_as_percent_of_the_mean_size": 10.3}}}]}